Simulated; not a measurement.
{"property": "binding of a point defect to a dislocation", "host": "SiC", "host_structure": "4H", "dislocation": "basal 90° Shockley partial", "burgers_vector": "1/3⟨1-100⟩, 1.78 Å long", "line": "⟨11-20⟩", "glide_plane": "(0001)", "core": "C core", "form": "glide set, with the double-period reconstruction", "defect": "B in place of Si", "series": ["Substitutes for Si, and its vacancy, at the basal 90° Shockley partial (C core; double period) in 4H-SiC, by defect", "B in place of Si at the dislocations of 4H-SiC, by dislocation"], "definition": "The defect's energy in the perfect crystal less that at its best place found at the core, each over the same cell without it, so that a positive value means attraction. The defect is defined by the atoms added and removed, and may take any shape. The main value has the Fermi level at the middle of each method's own gap, and on each side the charge that HSE06 makes stable there, among those found. The cores' own bands keep their filling.", "cell": "A periodic cell of 896 atoms, 12.3 Å long along the line, has two straight dislocations of opposite sign, joined by a ribbon of single Shockley stacking fault. Each lies 19 Å from the nearest other, and the cell was strained to cancel its mean stress, except along the line. The two cores are chemically unlike. One dislocation takes the defect.", "method": "Plane-wave PAW DFT in our DFT code, at 0 K, with no vibrations or spin–orbit coupling. Every run has a cutoff of 330 eV (the middle of its fade, and below the program's default for many elements) and Gaussian smearing of 0.01 eV. r²SCAN relaxed the structures, at its own lattice. The values in HSE06 and a dielectric-dependent r²SCAN hybrid (15.1% exact exchange, which is 1/ε∞ in r²SCAN) are single points on those. Each supercell's energy follows our DFT code's search for lower electronic states, magnetic ones included. The reference is a perfect supercell of 896 atoms with the same length along the line. Forces are under 0.02 eV/Å, at the k-point (¼, ¼, ¼). Charged cells have Kumagai and Oba's correction, with r²SCAN's static permittivity (a mean of 10.0), and the two cells are aligned by the potential at the atoms farthest from the cores. A charge counts only where our own test finds its carriers bound to the defect, and not spread through the cell or along a core. A carrier that only a hybrid's own relaxation would trap is missed.", "search": "At the core the learned potential PET-MAD made 64 relaxations, from unlike sites and from random leaps. At each charge of the main search another learned potential relaxed 44 starts. DFT relaxed 19 structures: the lowest of those and some sites picked for their strain or bonding, and at other charges its own lowest and some with a bond opened. The perfect crystal was searched likewise, with 9 in DFT.", "known_errors": "This kind of calculation missed its small check against measurements. In Si, r²SCAN binds neutral O 44% and neutral B 90% more strongly than measured, and neutral Au 53% more weakly, though measurements average over sites. A weaker check of sites, mostly against images of nitride alloys, passed with 9 of 10: in eight cases in GaN, AlN and diamond (four from one experiment) r²SCAN puts the solute on the observed side of the core, as its size alone would, and in GaN it picks the dislocation that gathers more Al, but not the one that gathers more Mg. Binding energies in other hosts, and the charge levels, are unchecked. In 15 repeats, a cell with 1.8 times the atoms changed r²SCAN's binding by 0.025 eV (3%) on average, and by up to 0.08 eV (20%) for a charged dopant in GaAs. In 5, a longer line changed it by 0.016 eV (1%) on average. In 29 random cases, two searches from different seeds, one twice as wide and neither with exchanges of atoms, gave main values within 0.05 eV in 25. For a vacancy and an interstitial in SiC they differed by 0.6 and 0.7 eV (19 and 66%). In 6 cases the energy at some charge differed by over 0.1 eV, so the other charges and the levels are less sure. On 67 bindings in 14 semiconductors, r²SCAN in VASP differed by 0.024 eV (2%) on average, and at most by 0.18 eV (43%), for Cu in InP. That leaves out five in which VASP ended in another spin state, and those in which it gave no value. In 58 tests of r²SCAN, PBEsol and RPBE on small cells, these settings gave forces within 0.5% of those at 600 eV with the default cores.", "charge": {"at_the_core": -1, "in_the_perfect_crystal": -1}, "binding_energy_eV": {"r²SCAN": 0.46, "HSE06": 0.45, "dielectric-dependent r²SCAN hybrid": 0.47}, "agreement": "All find attraction. They span 0.02 eV, or 4% of their mean size.", "by_charge": {"+3": {"r²SCAN at the core": "leaves holes in a band", "r²SCAN in the perfect crystal": "not calculated"}, "+1": {"r²SCAN at the core": "3 C at 1.58–1.63 Å, 0.0 μB", "r²SCAN in the perfect crystal": "leaves holes in a band"}, "0": {"r²SCAN at the core": "3 C at 1.58–1.62 Å, 1.0 μB", "r²SCAN in the perfect crystal": "4 C at 1.75–1.78 Å, 0.9 μB", "binding_eV": {"r²SCAN": 1.28, "HSE06": 1.57}}, "−1": {"r²SCAN at the core": "4 C at 1.69–1.77 Å, 0.0 μB", "r²SCAN in the perfect crystal": "4 C at 1.76–1.78 Å, 0.0 μB", "binding_eV": {"r²SCAN": 0.46, "HSE06": 0.45}}}, "charge_levels": {"about": "Transitions between the charges that count, in eV above the perfect crystal's valence edge, so with no shallow, hydrogen-like ones. HSE06 has only the charges that r²SCAN makes stable in or near its gap, at the core or in the crystal. The core's are given only within the window in which the clean core stays neutral, as judged by the clean array's bands and by opening a bond to trap two carriers.", "r²SCAN": {"crystal's_gap": 2.61, "in_the_perfect_crystal": {"0/−1": 0.12}, "window": [0.48, 2.4], "at_the_core": {"+1/0": 0.56, "0/−1": 0.93}, "binding_eV_with_the_Fermi_level_at_the_window's_ends": [1.0, 0.46]}, "HSE06": {"crystal's_gap": 3.14, "in_the_perfect_crystal": {"0/−1": 0.15}, "window": [0.49, 2.91], "at_the_core": {"+1/0": 0.97, "0/−1": 1.26}, "binding_eV_with_the_Fermi_level_at_the_window's_ends": [1.7, 0.45]}}, "by_place": {"about": "r²SCAN's binding at each unlike place that it relaxed, with the charge −1 there and in the perfect crystal. The crystal has hexagonal and cubic sites, and the reference is the lower, so a place of the other sort includes their difference.", "columns": ["x from the core's middle (Å)", "y", "the clean site's volume (% over the crystal's)", "nearest atoms", "binding (eV)"], "rows": [[2.5, -1.9, -5.8, "4 C at 1.69–1.77 Å", 0.46], [-2.5, -1.9, -4.2, "4 C at 1.68–1.76 Å", 0.45], [0.1, -2.0, -2.1, "4 C at 1.64–1.84 Å", 0.38], [-0.1, -2.0, -2.3, "4 C at 1.67–1.84 Å", 0.35], [6.2, -9.4, 0.2, "4 C at 1.76 Å", 0.08, "between the dislocations"], [0.6, 0.6, 5.9, "4 C at 1.67–1.92 Å", -0.1], [3.0, 0.7, 7.4, "4 C at 1.66–2.01 Å", -0.3]]}, "structures_in_r²SCAN": {"about": "Of the main states. Atoms are given in Å from the guest, with z along the line, and at the core y normal to (0001). The crystal's nearest neighbours are 1.89 Å apart. A Löwdin charge depends on its basis, and suits only a comparison of the two places.", "clean_core": {"period_ang": 6.16, "in_6.16_ang_of_line": {"rings_of_3_4_5_or_7_atoms": {"5": 4, "7": 8}, "atoms_without_their_four_usual_neighbours": {"C bonded to 1 C and 3 Si": 4}}, "shortest_and_longest_bonds_ang": {"Si–C": [1.82, 2.0], "C–C": [1.68, 1.69]}, "least_and_greatest_bond_angle_deg": [92, 136]}, "at_the_core": {"ang_from_the_core's_middle": 3.2, "side": "the extra half-plane's (compressed)", "clean_site's_Voronoi_volume_percent_over_the_crystal's": -5.8, "clean_site's_neighbours": {"C": 4}, "electron's_potential_energy_at_the_clean_site_over_the_far_atoms'_eV": 0.29, "nearest_atoms": "4 C at 1.69–1.77 Å", "ang_off_its_site": 0.02, "host_atoms_that_moved_over_0.3_bonds": 0, "Lowdin_charge_e": 0.09, "moment_added_to_the_cell_muB": 0.0, "charge_correction_eV": 0.07, "atoms": ["B 0.00 0.00 0.00", "C -0.69 -0.66 1.39", "C 1.64 -0.51 -0.03", "C -0.35 1.69 0.18", "C -0.79 -0.54 -1.49", "Si -2.38 -0.03 1.29", "C -1.90 1.79 0.85", "Si 0.40 2.53 -1.43", "Si 2.53 0.10 1.48", "Si 2.51 0.11 -1.53", "Si -0.75 -2.49 1.46", "Si -0.02 0.04 2.99", "Si 1.80 -2.39 -0.04", "Si -0.78 -2.42 -1.57", "Si 0.57 2.54 1.55", "Si -0.02 0.04 -3.07", "Si -2.56 0.00 -1.72", "C 0.09 -3.11 -0.07", "C 2.29 2.00 -1.51"]}, "in_the_perfect_crystal": {"nearest_atoms": "4 C at 1.76–1.78 Å", "ang_off_its_site": 0.0, "host_atoms_that_moved_over_0.3_bonds": 0, "Lowdin_charge_e": 0.1, "moment_added_to_the_cell_muB": 0.0, "charge_correction_eV": 0.07, "atoms": ["B 0.00 0.00 0.00", "C 1.66 -0.59 0.00", "C -0.83 -0.59 1.44", "C -0.83 -0.59 -1.44", "C 0.00 1.78 0.00", "Si 2.62 0.00 1.51", "Si 2.62 0.00 -1.51", "Si -2.62 0.00 1.51", "Si -2.62 0.00 -1.51", "Si 1.75 -2.47 0.00", "Si -0.88 -2.47 -1.52", "Si -0.88 -2.47 1.52", "Si 0.00 0.00 3.03", "Si 1.74 2.48 0.00", "Si -0.87 2.48 -1.51", "Si 0.00 0.00 -3.03", "Si -0.87 2.48 1.51"]}}, "run_times": ["r²SCAN relaxation of the host alone in the dipole's cell, with a search for lower electronic states, in our DFT code (896 atoms): 516 s on 32 vCPUs (AMD EPYC).", "a search of a defect's sites and shapes, with the learned potential PET-MAD, 2 runs (896 atoms): 302 to 316 s each on 16 vCPUs (AMD EPYC, Intel Xeon).", "r²SCAN relaxation of the defect in the dipole's cell, with a search for lower electronic states, in our DFT code, 18 runs (896 atoms): 641 to 5,916 s each on 32 vCPUs (AMD EPYC, Intel Xeon).", "relaxations with a learned potential, and not DFT, 7 runs (896 atoms): 9 to 26 s each on one shared H100.", "r²SCAN relaxation of the defect in the dipole's cell, with a search for lower electronic states, in our DFT code (896 atoms): 76 s on one H100.", "HSE06 single point of the defect in the dipole's cell, with a search for lower electronic states, in our DFT code, 3 runs (896 atoms): 61 to 65 s each on one H200.", "HSE06 single point of the host alone in the dipole's cell, with a search for lower electronic states, in our DFT code (896 atoms): 58 s on one H200.", "r²SCAN relaxation of carriers that the clean core traps, in the dipole's cell, with a search for lower electronic states, in our DFT code, 2 runs (896 atoms): 707 to 1,144 s each on 32 vCPUs (AMD EPYC).", "HSE06 single point of carriers that the clean core traps, in the dipole's cell, with a search for lower electronic states, in our DFT code (896 atoms): 91 s on one H200.", "dielectric-dependent r²SCAN hybrid single point of the defect in the dipole's cell, with a search for lower electronic states, in our DFT code (896 atoms): 78 s on one H200.", "dielectric-dependent r²SCAN hybrid single point of the host alone in the dipole's cell, with a search for lower electronic states, in our DFT code (896 atoms): 86 s on one H100.", "r²SCAN relaxation of the host alone in the perfect supercell, with a search for lower electronic states, in our DFT code (896 atoms): 455 s on 32 vCPUs (AMD EPYC).", "r²SCAN relaxation of the defect in the perfect supercell, with a search for lower electronic states, in our DFT code, 9 runs (896 atoms): 890 to 1,501 s each on 32 vCPUs (AMD EPYC, Intel Xeon).", "HSE06 single point of the defect in the perfect supercell, with a search for lower electronic states, in our DFT code, 2 runs (896 atoms): 65 to 68 s each on one H200.", "HSE06 single point of the host alone in the perfect supercell, with a search for lower electronic states, in our DFT code (896 atoms): 61 s on one H200.", "dielectric-dependent r²SCAN hybrid single point of the defect in the perfect supercell, with a search for lower electronic states, in our DFT code (896 atoms): 78 s on one H200.", "dielectric-dependent r²SCAN hybrid single point of the host alone in the perfect supercell, with a search for lower electronic states, in our DFT code (896 atoms): 88 s on one H100."]}